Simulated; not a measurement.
{"material": "amorphous SiO₂/largely crystalline HfO₂ with an oxide layer of 50% Mo and 50% Zr", "family": "dipole layers between amorphous silica and largely crystalline hafnia", "design": {"dopant": "Zr", "codopant": "Mo", "share": 50}, "added_cations_1e14_per_cm2": {"Mo": 3.63, "Zr": 3.63}, "method": "Learned potentials made this structure. NEP89 quenched the two films, and PET-MAD relaxed them, and then, with every mass set to 25 u, melted the middle of the stack at 5000 K, held it at 3200 K for 4.5 ps, cooled it to 1400 K in 9 ps and then to 100 K, and relaxed it. r²SCAN at 500 eV (PAW, Γ point, dipole correction) then relaxed it for up to 12 steps, towards 0.12 eV/Å. Atoms tagged 0 stayed where the potentials put them, and those tagged 2 moved as one body. The undoped stacks' and crystalline oxides' values were calculated beforehand in the DFT code, with the same PAW files. A threshold shift is the vacuum step of a blank, which is the same stack with a layer of HfO₂, less this stack's.", "check_against_measurements": "This method missed its check: for six elements, differences between mean shifts were 0.32 V off, where 0.25 was allowed and predicting no change gives 0.44. That supports a large change's direction, and not its size. The other quantities are unchecked. No measured shift was compared for Mo. No measured shift was compared for Zr.", "limits": "There is no silicon channel, gate metal or fixed charge, and the layer was put at the interface by hand. The potentials have no explicit long-range electrostatics. PET-MAD's energies favour large dipoles more than r²SCAN's do, so it probably exaggerates differences between layers. The slab's free faces can set its gap. The melt's height is fixed by an assumed volume for each oxide, which the added thickness mostly repeats.", "note": "This is one small glass. Its step scatters from glass to glass by 0.6 to 1.2 V, depending on the layer, so only the mean of many is a prediction. A state's shares are as the DFT code divides it among the atoms, and another division would give other shares.", "zero_of_the_shifts": "The blank only adds HfO₂ to HfO₂, which should shift nothing, yet its vacuum step lies 0.26 ± 0.05 V from that of the stack with no layer, for an unknown cause. So the zero of these shifts is unsure by about that much, and those from the blank were mostly more negative than the measured ones. This layer's mean shift is negative from the blank and positive from the stack with no layer, so the calculation doesn't show which way it moves a threshold.", "threshold_shift_of_all_cells_V": {"mean": -0.153, "standard_error": 0.071, "cells": 123, "mean_from_the_stack_with_no_layer": 0.115}, "r2SCAN": {"vacuum_step_hafnia_less_silica_eV": -0.33, "slab_gap_eV": 1.761, "highest_filled_state_shares": {"Si": 0.0, "O": 0.96, "Hf": 0.04, "Mo": 0.0, "Zr": 0.0}, "lowest_empty_state_shares": {"Si": 0.02, "O": 0.39, "Hf": 0.0, "Mo": 0.57, "Zr": 0.02}, "threshold_shift_V": -0.937, "largest_force_left_eV_per_angstrom": 0.092, "dopants": {"Mo": {"effective_coordination_number": 4.23, "oxygen_bond_angstrom": 1.803, "share_of_its_oxygens_on_Si": 0.28, "share_of_its_oxygens_on_Hf": 0.39}, "Zr": {"effective_coordination_number": 5.14, "oxygen_bond_angstrom": 2.078, "share_of_its_oxygens_on_Si": 0.15, "share_of_its_oxygens_on_Hf": 0.6}}, "Si_O_Si_bridges": 44, "oxygens_on_one_Si": 8, "O_O_bonds": 0}, "structure_from_the_learned_potentials": {"cell_angstrom": [10.5, 10.5, 30.0], "elements": "Si O Si O O O O O O Si O O Si O O O Si O O O Si O O O Si O O O O O Si O Si Si Si Si Si Si O O O O O Si Si O O O Si O O Si O Si Si O O Si O Si O O O O Si O O O O O Si O O O O Hf O O O O Hf O O Hf O Hf Hf O O O O O Hf O Hf O Hf O Hf Hf Hf O Hf O Hf O Hf O Hf O O Hf O O Hf O Hf O O O O O O Hf Hf Hf Hf O O O O Hf O O O O O O O O O Hf O O Mo O Mo Zr O O O O Mo O O O Zr O O O O O O O O O O Zr Mo Zr O O", "tags": "1101011001111011100000001111101011110001110010010010100110011011100100011222211212221212111121121112121222112221121122111211122112222222111122121111111111111111111111111111", "positions_angstrom": [[1.127, 4.898, 13.019], [7.062, 1.885, 13.143], [9.562, 9.841, 6.51], [1.146, 6.344, 13.695], [8.583, 8.67, 5.902], [1.112, 3.599, 13.965], [1.624, 1.647, 12.193], [3.155, 3.699, 8.065], [9.185, 4.072, 5.805], [3.524, 5.706, 11.408], [2.578, 0.463, 9.958], [0.09, 0.158, 10.596], [7.663, 7.789, 9.739], [2.905, 9.26, 7.797], [4.208, 9.027, 9.981], [5.9, 3.755, 9.768], [2.75, 9.442, 9.399], [1.441, 1.63, 7.5], [7.373, 2.01, 5.984], [2.531, 6.176, 7.515], [7.741, 3.559, 6.436], [5.068, 5.57, 7.794], [2.299, 7.861, 5.574], [6.284, 1.317, 8.256], [1.328, 1.252, 10.633], [1.227, 2.663, 9.782], [9.201, 8.291, 10.065], [5.123, 5.444, 11.593], [5.797, 0.468, 11.18], [8.574, 0.166, 7.526], [5.315, 9.419, 11.091], [7.752, 3.458, 8.091], [3.697, 8.026, 13.216], [6.868, 2.59, 9.128], [6.399, 5.004, 10.695], [7.195, 1.139, 11.668], [7.122, 0.737, 6.999], [2.515, 6.272, 5.897], [0.587, 4.054, 7.52], [2.338, 8.664, 13.838], [2.25, 0.775, 18.468], [3.304, 5.657, 9.842], [2.121, 0.061, 5.596], [1.067, 1.28, 5.931], [0.862, 7.961, 13.624], [4.037, 5.784, 5.42], [10.129, 0.573, 5.597], [1.438, 8.585, 9.879], [3.575, 5.255, 8.349], [0.416, 9.106, 7.021], [10.067, 4.873, 12.388], [7.108, 8.424, 6.6], [10.323, 8.276, 14.782], [5.492, 5.781, 6.234], [1.964, 9.177, 6.471], [6.648, 8.583, 10.711], [4.72, 9.098, 12.563], [1.657, 3.068, 8.237], [7.347, 8.009, 8.16], [1.147, 1.978, 13.717], [7.275, 6.202, 10.031], [6.373, 9.893, 6.441], [3.179, 7.161, 11.948], [2.424, 4.704, 12.061], [0.065, 9.002, 10.685], [0.985, 2.749, 5.222], [1.237, 5.369, 5.349], [7.698, 1.998, 10.386], [6.233, 7.219, 5.968], [6.572, 4.59, 5.908], [0.334, 4.105, 5.919], [6.086, 6.754, 18.889], [7.924, 5.048, 19.672], [2.418, 8.263, 22.957], [0.655, 3.33, 24.772], [4.167, 7.149, 23.244], [5.912, 5.743, 22.758], [0.886, 2.87, 17.035], [5.036, 9.532, 19.695], [7.671, 0.523, 24.709], [4.297, 7.842, 19.12], [4.163, 3.334, 24.771], [0.661, 0.52, 24.715], [4.161, 1.898, 23.246], [6.389, 4.783, 14.135], [0.667, 7.146, 23.251], [9.268, 8.067, 20.562], [7.659, 3.332, 24.768], [0.872, 5.15, 18.99], [5.534, 4.102, 19.618], [7.949, 9.81, 20.664], [4.274, 6.78, 20.978], [9.409, 4.482, 24.345], [8.055, 6.56, 13.603], [6.172, 5.819, 20.666], [2.405, 0.486, 22.76], [9.48, 0.794, 20.496], [2.079, 1.427, 14.91], [6.454, 3.373, 15.583], [2.409, 4.481, 24.346], [2.603, 2.26, 20.209], [5.911, 3.014, 22.95], [2.176, 6.009, 20.451], [4.159, 5.773, 24.712], [0.657, 1.896, 23.243], [4.173, 8.581, 24.772], [7.89, 6.139, 17.862], [0.473, 6.954, 21.096], [5.912, 4.483, 24.34], [7.666, 8.582, 24.77], [5.917, 8.266, 22.949], [6.109, 0.344, 20.605], [0.136, 9.573, 20.579], [9.41, 5.742, 22.765], [8.308, 1.18, 17.453], [7.729, 7.386, 16.238], [9.42, 9.734, 24.341], [9.42, 8.264, 22.957], [7.656, 1.917, 21.132], [3.423, 5.952, 18.636], [7.255, 1.457, 15.53], [0.672, 8.579, 24.778], [7.435, 3.262, 17.366], [4.525, 4.538, 17.941], [7.411, 3.118, 19.481], [7.662, 1.898, 23.239], [5.92, 9.731, 24.341], [6.613, 1.288, 18.86], [7.58, 7.138, 21.193], [5.914, 0.489, 22.758], [7.658, 5.775, 24.718], [7.667, 7.149, 23.245], [4.164, 0.523, 24.714], [2.408, 3.01, 22.96], [9.415, 0.489, 22.754], [2.403, 5.738, 22.762], [8.998, 7.612, 18.626], [2.62, 4.132, 20.654], [4.555, 3.18, 16.203], [9.501, 5.27, 16.912], [0.661, 5.771, 24.722], [2.418, 9.732, 24.346], [0.741, 1.769, 20.985], [9.409, 3.016, 22.952], [8.413, 0.7, 14.105], [6.073, 5.346, 16.623], [5.579, 9.649, 16.529], [6.278, 6.634, 14.952], [2.368, 8.146, 19.498], [7.258, 9.839, 17.218], [4.309, 1.608, 21.012], [8.633, 3.836, 14.572], [8.399, 4.879, 13.202], [4.489, 7.053, 14.237], [0.706, 8.672, 17.174], [9.63, 10.446, 18.481], [9.391, 8.857, 16.411], [0.236, 8.439, 12.199], [8.132, 9.552, 14.422], [9.172, 2.29, 19.03], [3.227, 3.081, 18.36], [4.691, 8.219, 17.121], [7.46, 4.317, 11.753], [8.35, 0.136, 12.218], [9.456, 0.4, 15.961], [4.428, 0.493, 16.595], [5.814, 9.136, 14.924], [1.155, 9.605, 18.78], [0.664, 4.637, 17.31], [2.813, 1.864, 16.742], [1.922, 5.333, 16.399], [10.085, 1.451, 13.76]]}, "structure_after_r2SCAN": {"cell_angstrom": [10.5, 10.5, 30.0], "elements": "Si O Si O O O O O O Si O O Si O O O Si O O O Si O O O Si O O O O O Si O Si Si Si Si Si Si O O O O O Si Si O O O Si O O Si O Si Si O O Si O Si O O O O Si O O O O O Si O O O O Hf O O O O Hf O O Hf O Hf Hf O O O O O Hf O Hf O Hf O Hf Hf Hf O Hf O Hf O Hf O Hf O O Hf O O Hf O Hf O O O O O O Hf Hf Hf Hf O O O O Hf O O O O O O O O O Hf O O Mo O Mo Zr O O O O Mo O O O Zr O O O O O O O O O O Zr Mo Zr O O", "tags": "1101011001111011100000001111101011110001110010010010100110011011100100011222211212221212111121121112121222112221121122111211122112222222111122121111111111111111111111111111", "positions_angstrom": [[1.21, 4.917, 12.993], [7.174, 1.905, 13.123], [9.562, 9.841, 6.51], [1.226, 6.364, 13.661], [8.583, 8.67, 5.902], [1.232, 3.634, 13.958], [1.745, 1.668, 12.177], [3.155, 3.699, 8.065], [9.185, 4.072, 5.805], [3.606, 5.725, 11.401], [2.626, 0.489, 9.93], [0.151, 0.176, 10.602], [7.708, 7.797, 9.733], [2.905, 9.26, 7.797], [4.269, 9.07, 9.959], [5.946, 3.741, 9.798], [2.796, 9.46, 9.4], [1.441, 1.63, 7.5], [7.373, 2.01, 5.984], [2.531, 6.176, 7.515], [7.741, 3.559, 6.436], [5.068, 5.57, 7.794], [2.299, 7.861, 5.574], [6.284, 1.317, 8.256], [1.388, 1.269, 10.636], [1.245, 2.675, 9.781], [9.249, 8.308, 10.053], [5.199, 5.451, 11.58], [5.894, 0.485, 11.169], [8.574, 0.166, 7.526], [5.378, 9.447, 11.078], [7.752, 3.458, 8.091], [3.795, 8.054, 13.216], [6.896, 2.576, 9.136], [6.475, 5.003, 10.694], [7.298, 1.146, 11.663], [7.122, 0.737, 6.999], [2.515, 6.272, 5.897], [0.587, 4.054, 7.52], [2.426, 8.672, 13.829], [2.461, 0.862, 18.414], [3.352, 5.688, 9.836], [2.121, 0.061, 5.596], [1.067, 1.28, 5.931], [0.949, 7.978, 13.617], [4.037, 5.784, 5.42], [10.129, 0.573, 5.597], [1.492, 8.605, 9.893], [3.575, 5.255, 8.349], [0.416, 9.106, 7.021], [10.165, 4.88, 12.354], [7.108, 8.424, 6.6], [10.419, 8.298, 14.775], [5.492, 5.781, 6.234], [1.964, 9.177, 6.471], [6.694, 8.576, 10.717], [4.768, 9.159, 12.545], [1.657, 3.068, 8.237], [7.347, 8.009, 8.16], [1.271, 2.013, 13.705], [7.34, 6.205, 10.018], [6.373, 9.893, 6.441], [3.287, 7.181, 11.946], [2.51, 4.719, 12.042], [0.114, 9.021, 10.692], [0.985, 2.749, 5.222], [1.237, 5.369, 5.349], [7.776, 1.994, 10.361], [6.233, 7.219, 5.968], [6.572, 4.59, 5.908], [0.334, 4.105, 5.919], [6.311, 6.856, 18.876], [8.161, 5.153, 19.628], [2.688, 8.364, 22.931], [0.925, 3.431, 24.746], [4.436, 7.251, 23.218], [6.182, 5.844, 22.732], [1.198, 3.058, 17.013], [5.29, 9.61, 19.682], [7.941, 0.624, 24.683], [4.522, 7.937, 19.103], [4.432, 3.435, 24.745], [0.931, 0.622, 24.689], [4.43, 2.0, 23.22], [6.523, 4.869, 14.097], [0.936, 7.248, 23.225], [9.525, 8.159, 20.54], [7.928, 3.434, 24.742], [1.077, 5.326, 18.956], [5.788, 4.196, 19.644], [8.208, 9.912, 20.648], [4.519, 6.877, 20.955], [9.679, 4.583, 24.32], [8.2, 6.622, 13.572], [6.417, 5.923, 20.657], [2.675, 0.587, 22.735], [9.734, 0.898, 20.457], [2.211, 1.473, 14.897], [6.632, 3.452, 15.545], [2.678, 4.583, 24.32], [2.855, 2.317, 20.178], [6.18, 3.115, 22.925], [2.415, 6.085, 20.431], [4.429, 5.874, 24.686], [0.926, 1.997, 23.218], [4.443, 8.683, 24.746], [8.082, 6.272, 17.852], [0.731, 7.07, 21.064], [6.182, 4.584, 24.314], [7.936, 8.683, 24.744], [6.187, 8.367, 22.923], [6.361, 0.428, 20.595], [0.372, 9.675, 20.5], [9.68, 5.843, 22.739], [8.478, 1.271, 17.417], [7.904, 7.483, 16.211], [9.69, 9.836, 24.315], [9.69, 8.365, 22.931], [7.923, 2.028, 21.105], [3.682, 5.998, 18.62], [7.398, 1.528, 15.504], [0.941, 8.68, 24.752], [7.574, 3.314, 17.348], [4.793, 4.591, 17.954], [7.668, 3.217, 19.463], [7.932, 1.999, 23.214], [6.189, 9.833, 24.315], [6.855, 1.368, 18.86], [7.841, 7.227, 21.16], [6.184, 0.591, 22.732], [7.928, 5.876, 24.692], [7.936, 7.25, 23.219], [4.433, 0.624, 24.688], [2.678, 3.111, 22.934], [9.685, 0.59, 22.728], [2.673, 5.839, 22.736], [9.224, 7.729, 18.585], [2.79, 4.195, 20.593], [4.728, 3.282, 16.152], [9.635, 5.317, 16.902], [0.93, 5.872, 24.696], [2.688, 9.833, 24.32], [0.986, 1.857, 20.945], [9.679, 3.118, 22.926], [8.554, 0.74, 14.093], [6.293, 5.43, 16.593], [5.768, 9.724, 16.495], [6.454, 6.726, 14.931], [2.59, 8.223, 19.416], [7.452, 9.916, 17.179], [4.573, 1.703, 20.98], [8.751, 3.9, 14.566], [8.498, 4.929, 13.184], [4.641, 7.112, 14.221], [0.908, 8.767, 17.099], [9.837, 10.542, 18.392], [9.562, 8.955, 16.422], [0.302, 8.457, 12.198], [8.255, 9.602, 14.425], [9.406, 2.386, 18.964], [3.532, 3.115, 18.36], [4.883, 8.296, 17.099], [7.562, 4.342, 11.737], [8.46, 0.157, 12.203], [9.614, 0.494, 15.881], [4.646, 0.587, 16.561], [5.956, 9.198, 14.889], [1.379, 9.685, 18.703], [0.848, 4.81, 17.279], [3.031, 1.968, 16.703], [2.005, 5.617, 16.342], [10.204, 1.522, 13.695]]}, "run_times": ["melt and quench of 2 cells with the learned potential PET-MAD, 64 runs (172 atoms): 2,144 to 6,633 s each on 4 vCPUs (AMD EPYC, Intel Xeon).", "r²SCAN relaxation, 127 runs (172 atoms): 118 to 975 s each on 16 vCPUs (AMD EPYC, Intel Xeon).", "HSE06 single point, 4 runs (172 atoms): 532 to 841 s each on 16 vCPUs (AMD EPYC)."]}